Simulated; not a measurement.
{"formula": "Cu6TiNbSe8", "space_group": "P-42m", "property": "magnetic moments under pressure", "method": {"name": "r²SCAN, from cells of slightly less and more volume with the shape and atoms relaxed, at 0 K", "program": "dft", "known_error": "In our tests of r²SCAN on three strongly magnetic metals, the net moment's fall with pressure was within 12% of the measured one in two of them, but three times too small in YFe₂, and in 29 crystals whose d ln m/d ln V was 1 or more, another meta-GGA found no magnetic order in half, and typically differed by a factor of two in the rest."}, "caution": "The crystal's structure or ground state is in some doubt; see the notes after the results.", "structure": {"cell": {"a": 5.652, "c": 11.317}, "sites": [["Cu", "2e", 0.5, 0, 0], ["Cu", "2f", 0.5, 0, 0.5], ["Cu", "2g", 0, 0, 0.2496], ["Ti", "1a", 0, 0, 0], ["Nb", "1c", 0, 0, 0.5], ["Se", "4n", 0.2458, 0.2458, 0.123], ["Se", "4n", 0.2497, 0.2497, 0.6248]], "relaxed_in": "r²SCAN", "starting_structure": "a guess, made by putting other elements into another crystal's structure, and relaxing or resizing it with learned potentials"}, "values": {"log_moment_slope_with_log_volume": null, "hydrostatic_bulk_modulus_GPa": 33.4}, "ground_state": {"method": "r²SCAN", "program": "dft", "energy_above_hull_meV_per_atom": 2, "magnetic_order": "ferromagnetic", "kind_of_order_is_decided_in_this_method": false}, "notes_on_the_results": {"notes": ["With 2% less and more volume (steps of 0.02 in ln V), and the shape and atoms relaxed, in the same magnetic order, the pressure changes by +0.69 and −0.64 GPa, which is a bulk modulus of 33.4 GPa. Each 1% of volume changes a by 0.34% and c by 0.32%.", "The moments are too weak for a slope, at 0.027 μB per atom. From the squeezed cell to the stretched one, the integral of the spin density's size is 0.026, 0.027 and 0.023 μB per atom.", "The remaining notes are on the crystal's structure and ground state.", "The magnetic order is undecided, since no order with opposed spins was tried. DFT often gives a metal weak moments that the real one lacks, so this one's may not be real.", "The ground state's Fermi level lies about 0.3 eV below a gap of about 1.4 eV, with 1 hole between them for every 16 atoms."]}, "run_times": {"this_property": ["r²SCAN relaxation in a fixed cell, 5 runs (16 atoms, 294 k-points, spin-polarised): from 85 s (2 steps) to 3.6 min (4 steps) on 16 vCPUs (Intel Xeon), summing to 13 min."]}}